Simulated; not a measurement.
{"formula": "TiNi6Zn5", "space_group": "P2/m", "property": "relaxed structure and formation energy", "method": {"name": "r²SCAN", "program": "dft", "known_error": "On alloys and other crystals with few anions or none in our tests, it missed measured formation enthalpies by 0.05 eV per atom and volumes by 1.5% on average. Its competing phases and elements may have used any of our builds. Put on one zero, their energies agreed within 0.13 meV per atom in nine of ten, but about one magnetic run in fifty ended in another state."}, "notes": ["A learned potential took the relaxation's first steps, and DFT finished it. No distortion of lower symmetry was looked for, except any that an order of spins or orbitals brings, so the crystal may be unstable against one.", "The hull is built from a list of measured and predicted phases of these elements, in the same method. Most of those were relaxed by a learned potential and then loosely by DFT, which in a few left the potential's cell as it was.", "In our tests the cohesive energies of 22 transition metals missed by 0.4 eV per atom on average, and a compound carries its elements' errors in proportion.", "The states at the Fermi level are averaged over about 0.1 eV.", "A label such as Ni1 counts that element's sites, in the structure's order.", "The formation energy is relative to ω-Ti (lower in r²SCAN than its usual form), ferromagnetic fcc Ni and hcp Zn.", "Our list of phases has no other structure of this formula, so none was compared."], "values": {"formation_energy_eV_per_atom": -0.298, "energy_above_hull_meV_per_atom": 10, "cohesive_energy_eV_per_atom": 3.63, "band_gap_eV": 0.0, "states_at_fermi_level_per_eV_per_atom": 0.37, "unenhanced_sommerfeld_coefficient_mJ_per_K2_per_mol_of_atoms": 0.88, "density_g_per_cm3": 8.52, "volume_Å3_per_atom": 11.81, "magnetic_order": "none", "dimensions_of_bonding": 3, "is_polar": false, "nearest_neighbours_Å": {"Ni–Zn": 2.48, "Ti–Ni": 2.5}, "neighbours": {"Ti": "8 Ni (4 at 2.50 and 4 at 2.52 Å) and 4 Zn (2 at 2.69 and 2 at 2.73 Å) [cuboctahedron]", "Ni1": "6 Zn (2 at 2.48, 2 at 2.50 and 2 at 2.51 Å), 2 Ti at 2.52 Å and 4 Ni (1 at 2.67, 1 at 2.71 and 2 at 2.72 Å) [cuboctahedron]", "Ni2": "7 Zn at 2.49 to 2.53 Å, 1 Ti at 2.50 Å and 4 Ni at 2.61 to 2.72 Å [cuboctahedron]", "Zn1": "8 Ni (4 at 2.49 and 4 at 2.50 Å), 2 Ti at 2.69 Å and 2 Zn at 2.70 Å [cuboctahedron]", "Zn2": "8 Ni (4 at 2.51, 2 at 2.52 and 2 at 2.53 Å), 3 Zn (1 at 2.59 and 2 at 2.69 Å) and 1 Ti at 2.73 Å [cuboctahedron]", "Zn3": "8 Ni at 2.48 to 2.53 Å and 4 Zn (1 at 2.65, 2 at 2.69 and 1 at 2.70 Å) [cuboctahedron]"}, "lowest_mixture_of_other_formulas": [{"formula": "NiZn", "space_group": "P4/mmm", "share_of_atoms": 0.356, "formation_energy_eV_per_atom": -0.254, "structure_is_from": "the Materials Project"}, {"formula": "TiNi3", "space_group": "P6_3/mmc", "share_of_atoms": 0.333, "formation_energy_eV_per_atom": -0.465, "structure_is_from": "the Materials Project"}, {"formula": "Ni16Zn53", "space_group": "Cmce", "share_of_atoms": 0.311, "formation_energy_eV_per_atom": -0.201, "structure_is_from": "the Materials Project"}], "energy_above_that_mixture_meV_per_atom": 10}, "structure": {"cell": {"a": 4.237, "b": 5.377, "c": 6.281, "beta": 97.91}, "sites": [["Ti", "1a", 0, 0, 0], ["Ni", "2j", 0.5, 0.2521, 0], ["Ni", "4o", 0.1531, 0.2522, 0.3334], ["Zn", "1b", 0, 0.5, 0], ["Zn", "2m", 0.3492, 0, 0.6655], ["Zn", "2n", 0.3448, 0.5, 0.6693]], "relaxed_in": "r²SCAN", "before_relaxation": {"source": "a calculated one from the Alexandria database", "space_group": "P2/m", "cell": {"a": 4.322, "b": 5.403, "c": 6.365, "beta": 96.58}, "sites": [["Ti", "1a", 0, 0, 0], ["Ni", "2j", 0.5, 0.251, 0], ["Ni", "4o", 0.1542, 0.2517, 0.3321], ["Zn", "1b", 0, 0.5, 0], ["Zn", "2m", 0.347, 0, 0.6649], ["Zn", "2n", 0.3432, 0.5, 0.6687]]}}, "notes_on_the_results": {"notes": ["The relaxed crystal is itself among the listed phases, one from Alexandria.", "No lower state came from starting with parallel spins."]}, "run_times": {"relaxation_and_ground_state": ["The learned potential PET-OMat, first guess at the structure, which DFT may not use (12 atoms): 10 s on 4 vCPUs (AMD EPYC).", "r²SCAN single point, 5 runs (12 atoms): from 9 s (250 k-points, light settings) to 96 s (600 k-points) on 4 vCPUs, summing to 2.8 min.", "r²SCAN relaxation (12 atoms, 270 k-points, 5 steps): 32 s on 4 vCPUs (Intel Xeon 6975P-C).", "r²SCAN single point with band energies (12 atoms, 324 k-points, bands at 434 k-points): 14 s on 16 vCPUs (AMD EPYC).", "Together these used 18 vCPU-minutes."]}}